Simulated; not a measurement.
{"formula": "Ag2CdSiS4", "space_group": "I-42m", "property": "Seebeck coefficient against doping and temperature", "of": {"carriers": "electrons"}, "method": {"name": "Boltzmann equation at a constant relaxation time, on r²SCAN's bands with spin–orbit coupling", "program": "The DFT code and BoltzTraP2 26.3.1", "known_error": "In our only tests with gaps over 1 eV in r²SCAN, on three oxides and TiCoSb, whose gaps reach 2.2 eV, it fell short of all 14 measured coefficients, typically by a third."}, "notes": ["BoltzTraP2 interpolated the bands from 154 k-points that symmetry leaves distinct, and misses further points near the edges by about 2 meV.", "Each mass is that of one parabolic band with as many electrons and the same conductivity or Seebeck coefficient.", "The values without an axis are for grains of all orientations side by side.", "While one sign of carrier conducts, the coefficient depends on how the relaxation time changes with energy, and not on its length. The second set of values has scattering in proportion to the density of states, which in doped crystals missed measurements by more, nearly always falling short, and sometimes had the wrong sign.", "The highest power factor is sought among the dopings of 10¹⁷ to 10²¹ per cm³ that give the coefficient the carriers' own sign, and leave the Fermi level within 0.5 eV of the gap.", "Doping only moves the Fermi level in the static crystal's bands, which is crude at 10²¹ per cm³. Phonon drag and polarons are left out, and whether the crystal can be so doped or so heated isn't calculated.", "The remaining notes are on the crystal's structure and ground state.", "r²SCAN puts Cu's and Ag's filled d levels too high, so such a compound's gap is typically 0.6 to 1.1 eV too narrow, and can close."], "caution": "Some of these results are doubtful; see the notes after them.", "structure": {"cell": {"a": 5.548, "c": 11.576}, "sites": [["Ag", "4d", 0, 0.5, 0.25], ["Cd", "2a", 0, 0, 0], ["Si", "2b", 0, 0, 0.5], ["S", "8i", 0.2173, 0.2173, 0.3884]], "relaxed_in": "r²SCAN", "starting_structure": "a calculated one, made by putting other elements into a structure from the Materials Project or the Crystallography Open Database and relaxing it with the learned potential PET-OMat"}, "values": {"net_doping_per_cm3": [1e+18, 1e+19, 1e+20, 1e+21], "seebeck_coefficient_microvolt_per_K": {"300 K": [-300, -126, -34, null], "600 K": [-392, -203, -68, null], "900 K": [-448, -255, -98, null]}, "seebeck_coefficient_with_scattering_by_density_of_states_microvolt_per_K": {"300 K": [-250, -87, -14, null], "600 K": [-337, -153, -31, null], "900 K": [-389, -198, -50, null]}, "seebeck_coefficient_by_axis_microvolt_per_K": {"a": {"300 K": [-301, -126, -34, null], "600 K": [-392, -203, -68, null], "900 K": [-448, -255, -99, null]}, "c": {"300 K": [-300, -126, -34, null], "600 K": [-392, -203, -67, null], "900 K": [-447, -254, -97, null]}}, "conductivity_over_relaxation_time_1e18_per_ohm_m_s": {"300 K": [0.12, 1.2, 9.6, null], "600 K": [0.11, 1.1, 9.4, null], "900 K": [0.11, 1.1, 9.0, null]}, "conductivity_over_relaxation_time_by_axis_1e18_per_ohm_m_s": {"a": {"300 K": [0.13, 1.3, 10, null], "600 K": [0.12, 1.2, 10, null], "900 K": [0.12, 1.1, 9.8, null]}, "c": {"300 K": [0.1, 1.0, 8.0, null], "600 K": [0.097, 0.94, 7.8, null], "900 K": [0.091, 0.89, 7.6, null]}}, "undoped_seebeck_coefficient_microvolt_per_K": {"900 K": -575}, "undoped_seebeck_coefficient_with_scattering_by_density_of_states_microvolt_per_K": {"900 K": -764}, "undoped_seebeck_coefficient_by_axis_microvolt_per_K": {"a": {"900 K": -512}, "c": {"900 K": -759}}, "undoped_conductivity_over_relaxation_time_1e18_per_ohm_m_s": {"900 K": 0.0014}, "undoped_conductivity_over_relaxation_time_by_axis_1e18_per_ohm_m_s": {"a": {"900 K": 0.0016}, "c": {"900 K": 0.0011}}, "undoped_carriers_of_each_sign_per_cm3": {"900 K": 1.1e+16}, "fermi_level_above_the_conduction_band_bottom_eV": {"300 K": [-0.02, 0.07, 0.31, null], "600 K": [-0.1, 0.03, 0.3, null], "900 K": [-0.21, -0.02, 0.28, null]}, "conductivity_mass_in_electron_masses": {"300 K": [0.23, 0.24, 0.29, null], "600 K": [0.25, 0.25, 0.3, null], "900 K": [0.26, 0.27, 0.31, null]}, "seebeck_mass_in_electron_masses": {"300 K": [0.22, 0.22, 0.25, null], "600 K": [0.23, 0.23, 0.25, null], "900 K": [0.23, 0.24, 0.25, null]}, "highest_power_factor_over_relaxation_time_1e10_W_per_m_K2_s": {"300 K": 1.9, "600 K": 5.2, "900 K": 9.2}, "doping_at_that_power_factor_per_cm3": {"300 K": 9e+18, "600 K": 3e+19, "900 K": 5e+19}, "seebeck_coefficient_at_that_power_factor_microvolt_per_K": {"300 K": -134, "600 K": -136, "900 K": -135}, "gap_of_these_bands_eV": 1.4}, "ground_state": {"method": "r²SCAN", "program": "dft", "energy_above_hull_meV_per_atom": 14, "magnetic_order": "none"}, "notes_on_the_results": {"notes": ["The bands have a gap of 1.40 eV, against a gap of 1.41 eV without spin–orbit coupling.", "Within 0.3 eV of their bottom, the conduction bands have minima at Γ (one valley).", "The undoped values hang on the gap, and the coefficient above all on the assumption that electrons and holes have the same relaxation time. At 900 K they hold only for a perfect crystal, since a real one's defects can outnumber so few carriers. At 900 K the coefficient can be tens of μV/K off, since the sums count no state over 18 kT from the Fermi level. At 300 and 600 K the gap is too wide for the sums to give them.", "A null Seebeck coefficient at one doping is where the Fermi level would lie over 0.5 eV beyond the gap, which wasn't calculated.", "The remaining notes are on the crystal's structure and ground state.", "The crystal lies 14 meV per atom above another structure of this formula, one built by analogy with a form of Li₂CdSiS₄, in space group Pmn2_1."]}, "run_times": {"this_property": ["r²SCAN+SOC single point with band energies, 3 runs (8 atoms, 75 k-points): from 17 s (bands at 27 k-points) to 29 s (bands at 109 k-points) on 16 vCPUs (Intel Xeon), summing to 68 s.", "r²SCAN+SOC single point with band energies (8 atoms, 75 k-points, bands at 3 k-points): 18 s on 4 vCPUs (Intel Xeon).", "BoltzTraP2, band interpolation and Boltzmann transport (8 atoms, 10 bands, 154 irreducible k-points): 9 s on 4 vCPUs (AMD EPYC).", "BoltzTraP2, band interpolation and search for valleys (8 atoms, 10 bands, 154 irreducible k-points): 7 s on 4 vCPUs (AMD EPYC).", "Together these used 20 vCPU-minutes."]}}